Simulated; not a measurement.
{"title": "N (adatom) + Si (top layer) → N (top layer) + Si (adatom), on Si₀.₇₅Ge₀.₂₅(001)-2×1, strained to the lattice of Si (−1.0%), with its path", "sort": "an adatom's exchange into the top layer", "process": "epitaxy on Si₀.₇₅Ge₀.₂₅ from the vapour, or its doping, pretreatment or contamination", "equation": "N (adatom) + Si (top layer) → N (top layer) + Si (adatom)", "surface": "Si₀.₇₅Ge₀.₂₅(001)-2×1, strained to the lattice of Si (−1.0%): rows of dimers, eight to a cell. It is clean. Before the step it holds one adatom, in the lowest place that was found outside the top layer. The displaced atom ends wherever the lowest path that was found leaves it, which needn't be its own lowest place.", "series": [{"series": "an adatom's exchange into the top layer, as the dopant changes (crystal: Si₀.₇₅Ge₀.₂₅; face: (001)-2×1; cover: none; strain: that of growth on Si)", "what_changes": "the dopant", "here": "N"}, {"series": "an adatom's exchange into the top layer, as the crystal changes (dopant: N; face: (001)-2×1; cover: none; strain: that of growth on Si)", "what_changes": "the crystal", "here": "Si₀.₇₅Ge₀.₂₅"}], "method": {"slab": "The slab has 7 atomic layers, and was built, before its strain, at the weighted mean of the r²SCAN+rVV10 lattice constants of Si and Ge. Its atoms are in one fixed random arrangement, apart from the site's, and other arrangements would give other values. Its lowest two layers are held, as is the underside's ending of H. The top's reconstruction and cover were chosen, and weren't tested against others. For this record DFT relaxed all but the 64 held atoms of the slab's 145 (Ge₂₇Si₈₅NH₃₂), in a periodic cell of 15.37 by 15.37 Å at 90° (2.36 nm²) that is 22.5 Å high.", "dft": "Plane-wave PAW DFT in our DFT code, with a cutoff of 510 eV (around which the plane waves fade out), the single k-point (0.25, 0.25), Gaussian smearing of 0.02 eV and a dipole correction. Structures were converged on r²SCAN+rVV10's own forces, to 0.03 eV/Å unless a doubt says otherwise, by our optimiser, in which a learned potential only chooses the next point. Each energy is then a single point with a search for lower electronic states, magnetic ones included. The values in HSE06-D3(BJ), rev-vdW-DF2 and RPBE are such single points on r²SCAN+rVV10's structures, and not those methods' own minima or saddles. RPBE has no dispersion term, so can put a state that dispersion binds, as it does a large adsorbed molecule, far too high.", "search": "Paths were searched with the potential PET-MAD (PET-MAD-S 1.6, learned from r²SCAN without spin), with D3(BJ) added. It relaxed 32 chains of images to 8 given ends, and found 32 paths, repeats included. 5 of the lowest paths were then tried in DFT. The record gives one that runs downhill from the gas if there is one, and otherwise the lowest, preferring those without side reactions. Each saddle has a negative curvature in DFT, and was followed down on both sides. A lower path, or another reaction altogether, may exist. For the product, DFT also began from a like step's form, with this step's elements put in and relaxed on a learned potential.", "zero_point_terms": "They are harmonic, from the vibrations of 5 atoms at and around the reacting bonds, with all the others held. Each is for r²SCAN+rVV10's own states, and needn't suit a method whose value is between others.", "warnings": "The optimiser's points go through the program's interface for dynamics, which can warn of a trajectory's energy whenever the search jumps to an unrelated structure. A real change of electronic state at a given structure shows against its single point, and is then listed as a doubt."}, "known_errors": ["This sort of step hasn't been checked against measurements. Where 17 of our saddles' energies from the gas were set against experiments, mostly for small molecules on silicon and metals, r²SCAN+rVV10 was off by 0.38 eV on average (70% of their mean size), and too low in 16. On the same structures the error was 0.30 eV (55%) in rev-vdW-DF2, 0.28 eV (51%) in RPBE.", "In 94 random steps of this kind, a second search with two to four times the tries found a path more than 0.1 eV lower, or one with no barrier, in 6, where barriers averaged 1.0 eV. Six slower ones hadn't ended, and neither search can find a mechanism that wasn't among its routes.", "On our structures, mostly of non-metals, VASP's single points repeated 133 of r²SCAN+rVV10's barriers to 0.008 eV on average (1% of their mean size), and 159 reaction energies to 0.012 eV (1%). A finer k-mesh moved such values by under 0.01 eV on average (under 1%), and by 0.17 eV at most.", "Energies are electronic ones, extrapolated to no smearing, with no zero-point, thermal or entropy terms and no spin–orbit coupling. They hold for this slab and coverage, and the slab's size wasn't varied for this case."], "doubts": ["Some of these results are doubtful; see the notes after them."], "reacting_bonds": {"site_and_mechanism": "the N adatom takes a top Si atom's place, and pushes it out onto the surface"}, "outcome": "Three saddles were found on the path.", "values": [{"quantity": "barrier", "definition": "The energy of saddle 2 less that of the surface before the step. It's the path's largest rise from a minimum to a later saddle.", "eV": {"r²SCAN+rVV10": 0.91, "HSE06-D3(BJ)": 0.91, "rev-vdW-DF2": 0.69, "RPBE": 0.79}, "agreement": "The slab's 3 methods with dispersion span 0.22 eV, or 24% of r²SCAN+rVV10's value.", "zero_point_term_to_add_eV": {"r²SCAN+rVV10": -0.04}}, {"quantity": "reverse barrier", "definition": "The energy of saddle 1 less that of intermediate 1. It's the largest such rise on the way back from the path's end. In RPBE, another of the path's saddles or minima gives a larger value, which is the one given.", "eV": {"r²SCAN+rVV10": 0.23, "HSE06-D3(BJ)": 0.31, "rev-vdW-DF2": 0.26, "RPBE": 0.27}, "agreement": "The slab's 3 methods with dispersion span 0.08 eV, or 35% of r²SCAN+rVV10's value.", "zero_point_term_to_add_eV": {"r²SCAN+rVV10": -0.02}}, {"quantity": "reaction energy", "definition": "The energy of the path's end less that of the surface before the step. It's negative where the step releases energy. The product is the minimum in which this path ends, and may not be the lowest.", "eV": {"r²SCAN+rVV10": 0.78, "HSE06-D3(BJ)": 0.72, "rev-vdW-DF2": 0.48, "RPBE": 0.52}, "agreement": "The slab's 3 methods with dispersion agree on the sign, and span 0.30 eV, or 38% of r²SCAN+rVV10's value. RPBE, without dispersion, has the same sign as r²SCAN+rVV10.", "zero_point_term_to_add_eV": {"r²SCAN+rVV10": -0.04}}, {"quantity": "reaction energy to the lowest product found", "definition": "The same equation's energy, to the lowest product found, which DFT relaxed from a form that this or a like step had reached. This case's series take this value. In it Si12 is bonded to Si11, Si15 and Si27; N145 is bonded to Si24, Si11 and Si28.", "eV": {"r²SCAN+rVV10": -0.37, "HSE06-D3(BJ)": -0.31, "rev-vdW-DF2": -0.4, "RPBE": -0.45}, "agreement": "The slab's 3 methods with dispersion agree on the sign, and span 0.09 eV, or 24% of r²SCAN+rVV10's value. RPBE, without dispersion, has the same sign as r²SCAN+rVV10."}], "rate_constants": {"about": "log₁₀ of rates in s⁻¹ over one saddle at one site, by harmonic transition-state theory. Each takes its method's energies, and r²SCAN+rVV10's quantum vibrations of the atoms that the zero-point terms cover, with those under 50 cm⁻¹ raised to that. The spread is that of the methods with dispersion. It isn't the whole error, since tunnelling, other paths, anharmonic motion and the other atoms' entropy are left out. None is given where a barrier is too low for the theory, or from a molecule that the method binds by under 3kT. They haven't been checked against measurements, and aren't rates of growth or etching.", "tables": [{"of": "From the surface before the step over saddle 2.", "rates": [{"celsius": 400, "log10_per_second": {"r²SCAN+rVV10": 6.4, "HSE06-D3(BJ)": 6.4, "rev-vdW-DF2": 8.0, "RPBE": 7.3}, "spread_in_decades": 1.6}, {"celsius": 600, "log10_per_second": {"r²SCAN+rVV10": 7.9, "HSE06-D3(BJ)": 7.9, "rev-vdW-DF2": 9.2, "RPBE": 8.6}, "spread_in_decades": 1.3}, {"celsius": 800, "log10_per_second": {"r²SCAN+rVV10": 8.9, "HSE06-D3(BJ)": 8.9, "rev-vdW-DF2": 9.9, "RPBE": 9.4}, "spread_in_decades": 1.0}, {"celsius": 1000, "log10_per_second": {"r²SCAN+rVV10": 9.5, "HSE06-D3(BJ)": 9.5, "rev-vdW-DF2": 10.4, "RPBE": 10.0}, "spread_in_decades": 0.9}]}, {"of": "Backwards from intermediate 1 over saddle 1. In RPBE another saddle or minimum gives a larger rise, so there the step is probably slower.", "rates": [{"celsius": 400, "log10_per_second": {"r²SCAN+rVV10": 11.1, "HSE06-D3(BJ)": 10.5, "rev-vdW-DF2": 10.8, "RPBE": 11.3}, "spread_in_decades": 0.6}, {"celsius": 600, "log10_per_second": {"r²SCAN+rVV10": 11.5, "HSE06-D3(BJ)": 11.0, "rev-vdW-DF2": 11.3, "RPBE": 11.7}, "spread_in_decades": 0.5}, {"celsius": 800, "log10_per_second": {"r²SCAN+rVV10": 11.7, "HSE06-D3(BJ)": 11.4, "rev-vdW-DF2": 11.6, "RPBE": 11.9}, "spread_in_decades": 0.3}, {"celsius": 1000, "log10_per_second": {"r²SCAN+rVV10": 11.9, "HSE06-D3(BJ)": 11.6, "rev-vdW-DF2": 11.8, "RPBE": 12.0}, "spread_in_decades": 0.3}]}]}, "notes": ["HSE06-D3(BJ)'s values are less sure, since the program warned of the surface before the step, saddle 1, intermediate 1, saddle 2, saddle 3 and the path's end (dispersion reference change)."], "states": {"about": "All of these are r²SCAN+rVV10's, unless a key names another method. An atom's number is its place in the cell, and a bonded neighbour is any atom within about 1.3 times the sum of the covalent radii, which at a saddle can be a mere contact. Energies count from the surface before the step, with any arriving gas far away. An imaginary wavenumber is from DFT's curvature along a direction that the optimiser's model gave, so its size is a lower limit. Bader's charges are left out where their basins were doubtful, and on a slab with covalent bonds between like atoms, where their signs can mislead. Löwdin's are on another scale, and are too positive by the electrons that their orbitals miss, as their mean shows. Atoms' moments are Hirshfeld's. A slab's gap and edges are those of the whole thin slab at its k-points, surface states and underside included, so they aren't the material's own. Those points omit Γ, so they can overstate even the slab's gap, and serve only to compare states. The dipole is the whole cell's, and is positive where its positive end is on top.", "in_order": [{"state": "the surface before the step", "is": "a minimum", "energy_eV": 0.0, "bonded_neighbours_Å": {"N145": "Si12 1.64, Si11 1.65", "Si11": "N145 1.65, Si27 2.32, Ge23 2.35"}, "loewdin_charges_e": {"N145": -0.88, "Si11": 0.76, "mean of all atoms": 0.04}, "moments_muB": {"cell": 1.0, "Si8": 0.53}, "gap_eV": {"r²SCAN+rVV10": 0.42, "HSE06-D3(BJ)": 0.7}, "band_edges_from_the_vacuum_eV": {"r²SCAN+rVV10": {"highest_filled": -5.05, "lowest_empty": -4.63}, "HSE06-D3(BJ)": {"highest_filled": -5.12, "lowest_empty": -4.41}}, "dipole_e_Å": -0.32}, {"state": "the path's start", "is": "a minimum", "energy_eV": 0.03}, {"state": "saddle 1", "is": "a saddle", "energy_eV": 0.71, "imaginary_wavenumber_per_cm": 200, "bonded_neighbours_Å": {"N145": "Si12 1.69, Si11 1.70, Si27 2.15", "Si11": "N145 1.70, Si27 2.38, Ge23 2.40"}, "loewdin_charges_e": {"N145": -0.82, "Si11": 0.49, "mean of all atoms": 0.04}, "moments_muB": {"cell": 1.0, "Si12": 0.36, "Si11": 0.33}, "gap_eV": {"r²SCAN+rVV10": 0.59, "HSE06-D3(BJ)": 0.93}, "dipole_e_Å": -0.21, "other_bonds_since_the_reactants": "Si27–N145 formed"}, {"state": "intermediate 1", "is": "a minimum", "energy_eV": 0.48, "bonded_neighbours_Å": {"N145": "Si12 1.74, Si11 1.75, Si27 1.82", "Si11": "N145 1.75, Ge23 2.41"}, "loewdin_charges_e": {"N145": -0.85, "Si11": 0.43, "mean of all atoms": 0.04}, "moments_muB": {"cell": 1.0, "Si12": 0.47, "Si8": 0.12}, "gap_eV": {"r²SCAN+rVV10": 0.53, "HSE06-D3(BJ)": 0.82}, "dipole_e_Å": -0.23, "other_bonds_since_the_reactants": "Si27–N145 formed"}, {"state": "saddle 2", "is": "a saddle", "energy_eV": 0.91, "imaginary_wavenumber_per_cm": 147, "bonded_neighbours_Å": {"N145": "Si11 1.75, Si12 1.76, Si27 1.77", "Si11": "N145 1.75, Ge23 2.44"}, "loewdin_charges_e": {"N145": -0.89, "Si11": 0.47, "mean of all atoms": 0.04}, "moments_muB": {"cell": 1.0, "Si12": 0.44, "Si11": 0.12}, "gap_eV": {"r²SCAN+rVV10": 0.53, "HSE06-D3(BJ)": 0.88}, "dipole_e_Å": -0.29, "other_bonds_since_the_reactants": "Si27–N145 formed, and Si11–Si27 parted"}, {"state": "intermediate 2", "is": "a minimum", "energy_eV": 0.79, "other_bonds_since_the_reactants": "Si27–N145 formed, and Si11–Si27 parted"}, {"state": "saddle 3", "is": "a saddle", "energy_eV": 0.9, "imaginary_wavenumber_per_cm": 96, "bonded_neighbours_Å": {"N145": "Si11 1.78, Si27 1.79, Si12 1.88", "Si11": "N145 1.78, Si12 2.38, Ge23 2.87"}, "loewdin_charges_e": {"N145": -0.81, "Si11": 0.41, "mean of all atoms": 0.04}, "moments_muB": {"cell": 1.0, "Si8": 0.3}, "gap_eV": {"r²SCAN+rVV10": 0.3, "HSE06-D3(BJ)": 0.51}, "dipole_e_Å": -0.25, "other_bonds_since_the_reactants": "Si27–N145 formed, and Si11–Si27 parted"}, {"state": "the path's end", "is": "a minimum", "energy_eV": 0.78, "bonded_neighbours_Å": {"N145": "Si27 1.84, Si11 1.86, Si12 1.95, Ge23 2.12", "Si11": "N145 1.86, Si12 2.36"}, "loewdin_charges_e": {"N145": -0.78, "Si11": 0.4, "mean of all atoms": 0.04}, "moments_muB": {"cell": 1.0, "Si8": 0.55}, "gap_eV": {"r²SCAN+rVV10": 0.44, "HSE06-D3(BJ)": 0.74}, "dipole_e_Å": -0.25, "other_bonds_since_the_reactants": "Ge23–N145 and Si27–N145 formed, and Si11–Si27 parted"}]}, "structures": {"about": "Positions in Å of the reacting groups and the atoms that hold them, with the vacuum along +z. The slab is periodic in its plane, so two bonded atoms may be printed a cell apart. The minima and saddles are r²SCAN+rVV10's.", "the path's start": "Si11 8.27 7.74 14.97; Si12 11.11 7.68 15.20; Ge23 7.72 5.64 14.04; Si27 7.77 9.78 13.97; N145 9.61 7.70 15.91", "saddle 1": "Si11 7.59 7.61 15.25; Si12 10.79 7.86 14.96; Ge23 7.70 5.55 14.03; Si27 7.99 9.65 14.08; N145 9.17 8.27 15.24", "saddle 2": "Si11 8.14 7.13 15.91; Si12 10.50 7.92 14.97; Ge23 7.65 5.59 14.08; Si27 8.09 9.71 13.94; N145 8.80 8.37 14.87", "saddle 3": "Si11 8.43 7.29 16.21; Si12 10.41 7.73 14.97; Ge23 7.87 5.64 13.93; Si27 7.99 9.55 13.85; N145 8.59 8.03 14.61", "the path's end": "Si11 8.49 7.19 16.26; Si12 10.40 7.64 14.93; Ge23 7.92 5.89 13.84; Si27 7.96 9.45 13.85; N145 8.50 7.82 14.51"}, "notes_on_the_results": {"doubts": ["The program warned of the lowest product in HSE06-D3(BJ) (dispersion reference change)."]}, "run_times": ["relaxations with the learned potential PET-MAD and D3(BJ), 5 runs (145 atoms): 59 to 435 s each on 8 vCPUs (Intel Xeon).", "r²SCAN+rVV10 relaxation in our DFT code, with the learned potential PET-MAD choosing the steps, 11 runs (145 atoms): 251 to 1,459 s each on 16 vCPUs (AMD EPYC, AMD EPYC 9755, Intel Xeon).", "r²SCAN+rVV10 single point in our DFT code, with a search for lower electronic states, 18 runs (145 atoms): 149 to 780 s each on 16 vCPUs (AMD EPYC, AMD EPYC 9755, Intel Xeon).", "search for the step's paths with the learned potential PET-MAD and D3(BJ) (145 atoms): 4,307 s on 16 vCPUs (AMD EPYC).", "r²SCAN+rVV10 search for saddles and their ends in our DFT code, with the learned potential PET-MAD choosing the steps (145 atoms): 12,498 s on 16 vCPUs (Intel Xeon).", "rev-vdW-DF2 single point in our DFT code, with a search for lower electronic states, 3 runs (145 atoms): 115 to 213 s each on 16 vCPUs (AMD EPYC, AMD EPYC 9755).", "RPBE single point in our DFT code, with a search for lower electronic states, 3 runs (145 atoms): 99 to 189 s each on 16 vCPUs (AMD EPYC, AMD EPYC 9755).", "HSE06-D3(BJ) single point in our DFT code, with a search for lower electronic states, 3 runs (145 atoms): 24 to 27 s each on one H100.", "rev-vdW-DF2 single points on 4 structures in our DFT code, with a search for lower electronic states (145 atoms): 1,143 s on 16 vCPUs (Intel Xeon).", "RPBE single points on 4 structures in our DFT code, with a search for lower electronic states (145 atoms): 491 s on 16 vCPUs (AMD EPYC).", "HSE06-D3(BJ) single points on 4 structures in our DFT code, with a search for lower electronic states (145 atoms): 101 s on one H100.", "r²SCAN+rVV10 force constants by finite differences in our DFT code, 6 runs (145 atoms): 920 to 2,022 s each on 16 vCPUs (AMD EPYC, Intel Xeon)."]}